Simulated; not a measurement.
{"formula": "Ti4IrIn", "space_group": "C2/m", "property": "electric field gradients and quadrupole couplings", "method": {"name": "r²SCAN", "program": "dft", "known_error": "These runs use's own PAW data, which differ from the ground state's."}, "notes": ["The gradients are for atoms at rest. Vzz is the tensor's principal value of largest size. A coupling is the size of eQVzz/h, for the isotope's tabulated quadrupole moment Q (Stone, IAEA, INDC(NDS)-0833, 2021). A site's number counts its element's sites in the structure's order.", "Spin–orbit coupling is left out, which can move the gradients at and beside Ir and In. In our tests it moved some heavy elements' by next to nothing, and Bi's in Bi₂Se₃ by over half."], "caution": "Some of these results are doubtful; see the notes after them.", "structure": {"cell": {"a": 10.318, "b": 3.152, "c": 6.515, "beta": 108.24}, "sites": [["Ti", "4i", 0.3296, 0, 0.6826], ["Ti", "4i", 0.339, 0, 0.1487], ["Ir", "2a", 0, 0, 0], ["In", "2c", 0, 0, 0.5]], "relaxed_in": "r²SCAN", "starting_structure": "a calculated one from the Alexandria database"}, "values": {"sites": {"Ti1": {"Vzz_1e21_V_per_m2": 2.9, "asymmetry": 0.31, "isotope": "49Ti", "quadrupole_coupling_size_MHz": 17.3, "highest_NQR_line_MHz": 3.67}, "Ti2": {"Vzz_1e21_V_per_m2": 2.66, "asymmetry": 0.02, "isotope": "49Ti", "quadrupole_coupling_size_MHz": 15.9, "highest_NQR_line_MHz": 3.41}, "Ir": {"Vzz_1e21_V_per_m2": -16.7, "asymmetry": 0.38, "Vzz_axis": "at 60° to its shortest bond (to Ti)", "isotope": "191Ir", "quadrupole_coupling_size_MHz": 330, "highest_NQR_line_MHz": 169}, "In": {"Vzz_1e21_V_per_m2": -9.27, "asymmetry": 0.54, "isotope": "115In", "quadrupole_coupling_size_MHz": 173, "highest_NQR_line_MHz": 28.1}}}, "ground_state": {"method": "r²SCAN", "program": "dft", "energy_above_hull_meV_per_atom": 66, "magnetic_order": "none"}, "notes_on_the_results": {"notes": ["By Löwdin's projections in the DFT code, Ir's d orbitals hold 7.99 electrons, and dxy + dx²−y² − (dxz + dyz)/2 − dz² is +0.05, with z along the axis of Vzz. These counts move charge from anions to cations, so they compare only between sites with like neighbours, and to about 0.03 electron. A positive imbalance makes Vzz more positive, but uneven p orbitals, which aren't counted, often outweigh it.", "The gradient at Ir is less sure than the known error says.", "At Ti1, Ti2 and In, a coarser mesh of k-points may change the gradient by up to a quarter, or by 0.04 × 10²¹ V/m² where it is small."]}, "run_times": {"this_property": ["r²SCAN single point with electric field gradients (6 atoms, 3,888 k-points): 3.5 min on 4 vCPUs (Intel Xeon).", "r²SCAN single point with electric field gradients on a coarser k-mesh as a check (6 atoms, 1,920 k-points): 95 s on 4 vCPUs (Intel Xeon).", "r²SCAN single point (6 atoms, 972 k-points): 38 s on 4 vCPUs (AMD EPYC).", "Together these used 23 vCPU-minutes."]}}